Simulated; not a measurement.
{"formula": "Li3Eu2NbN4", "space_group": "C2/c", "property": "magnetic ordering temperature, exchange couplings and magnons", "method": {"name": "r²SCAN+U (U = 5.4 eV on Eu) linear response, with a classical Monte Carlo", "program": "The DFT code and UppASD 6.0.2", "known_error": "It gave 0.5 to 2.9 times the measured one, and came within a quarter for none."}, "notes": ["The spins are turned slightly, with all the electrons free to relax, and the energy is mapped on E = −Σ J e·e over pairs of unit vectors, so a positive J favours parallel spins.", "The Curie–Weiss temperature is much rougher than an ordering temperature, and can have the wrong sign where couplings compete.", "A coupling's neighbours are the number of such pairs that an atom of its first site has, on average.", "With the same couplings, quantum spins S would have mean-field and Curie–Weiss temperatures (S + 1)/S times as large as these classical ones.", "The model leaves out the spins' dipolar energy, which matters where they order at a few kelvin.", "With a U the couplings and magnons may still be too strong. Classical spins order too low, which can hide that in the temperature.", "The remaining notes are on the crystal's structure and ground state.", "r²SCAN can make the volume of a compound of divalent Eu 5% too small.", "r²SCAN puts europium's filled 4f states too high, so the real gap may be much wider than r²SCAN's.", "r²SCAN can choose the wrong magnetic order, or give one to a crystal that really has none."], "caution": "The crystal's structure or ground state is in some doubt; see the notes after the results.", "values": {"curie_temperature_K": 26, "mean_field_temperature_K": 37, "curie_weiss_temperature_K": 37, "model_keeps_the_order": true, "magnon_bandwidth_meV": 5.3, "spin_wave_stiffness_meV_Å2": 7.8, "exchange_stiffness_pJ_per_m": 0.32, "mean_spins_with_what_they_induce_μB": {"Eu": 7.0}, "chief_couplings": [{"pair": "Eu–Eu", "distance_Å": 3.61, "neighbours": 1, "J_meV": 2.97}, {"pair": "Eu–Eu", "distance_Å": 3.94, "neighbours": 1, "J_meV": 1.61}, {"pair": "Eu–Eu", "distance_Å": 4.02, "neighbours": 1, "J_meV": 1.61}, {"pair": "Eu–Eu", "distance_Å": 4.02, "neighbours": 2, "J_meV": 1.2}, {"pair": "Eu–Eu", "distance_Å": 5.33, "neighbours": 2, "J_meV": -0.27}, {"pair": "Eu–Eu", "distance_Å": 5.42, "neighbours": 1, "J_meV": 0.28}, {"pair": "Eu–Eu", "distance_Å": 5.54, "neighbours": 2, "J_meV": 0.18}]}, "structure": {"cell": {"a": 10.573, "b": 5.542, "c": 10.929, "beta": 120.7}, "sites": [["Li", "4e", 0, 0.1417, 0.25], ["Li", "8f", 0.2019, 0.22, 0.5712], ["Eu", "8f", 0.1387, 0.2753, 0.099], ["Nb", "4e", 0, 0.6599, 0.25], ["N", "8f", 0.1049, 0.1293, 0.6859], ["N", "8f", 0.1244, 0.4457, 0.4071]], "relaxed_in": "r²SCAN", "starting_structure": "a calculated one from the Open Quantum Materials Database"}, "ground_state": {"method": "r²SCAN", "program": "dft", "energy_above_hull_meV_per_atom": 55, "magnetic_order": "ferromagnetic"}, "notes_on_the_results": {"notes": ["Europium's couplings are weak, so they can be sensitive to the PAW data, to the U, and to the orbitals on which that acts, which here are orthogonalised pseudo-atomic ones.", "In this calculation it is an insulator.", "All of one atom's couplings add up to: Eu +9.56 meV. The model fades them out between 7 and 14 Å, and each sum is of the faded ones, though the chief couplings are given whole.", "In the model this order is stable against every small turn, so no spiral, canting or other order lies lower.", "The magnons are from linear spin-wave theory without anisotropy. Their stiffness is the geometric mean of three principal values that run from 5.4 to 11 meV Å².", "The response is on a k-mesh of 64 points, with a smearing of 0.05 eV.", "The remaining notes are on the crystal's structure and ground state.", "The crystal's relaxation moved far from the starting structure."]}, "run_times": {"this_property": ["r²SCAN+U single point (20 atoms, 64 k-points, spin-polarised, light settings): 7 s on 16 vCPUs (AMD EPYC).", "r²SCAN+U single point with exchange couplings (20 atoms, 64 k-points, spin-polarised): 7.8 min on 8 vCPUs (Intel Xeon).", "UppASD, classical Heisenberg Monte Carlo temperature scan with the model's ground state and spin waves (4 spins and 320 couplings per cell, supercells of some thousands of spins): 81 s on 2 vCPUs (AMD EPYC).", "Together these used 67 vCPU-minutes."]}}